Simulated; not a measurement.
{"formula": "NiB", "space_group": "Cmcm", "property": "relaxed structure and ground state", "method": {"name": "PBE0", "program": "dft", "in_general": "The crystal is relaxed with density functional theory in a plane-wave PAW code, using PBE0, a hybrid functional with a quarter of exact exchange, with spin. DFT starts from a learned potential's guess (PET-MAD or PET-OMat) where that lies near the starting structure, and from the starting structure too where the guess goes far. A few collinear magnetic orders are tried wherever a moment survives, and the relaxation keeps the starting symmetry unless such an order lowers it. All this is at 0 K, for perfectly ordered crystals, without zero-point energy, spin–orbit coupling, a Hubbard U or long-range dispersion forces. Here r²SCAN relaxes each crystal first and searches its magnetic orders. PBE0 then relaxes it again on a coarser k-mesh, and its energy is corrected to the usual mesh by the change that r²SCAN shows between the two. In HSE06, where we tested it, that leaves an error of about 2 meV per atom in an insulator, and up to 20 in a metal. Where both functionals give a crystal no moments and a gap of over 0.15 eV, and r²SCAN shows that the coarser mesh displaces its structure, that is corrected in the same way.", "caveats": ["Elemental Ni's magnetic order and energy are in doubt, since its d orbitals have several states. In our tests in HSE06, a ferromagnet of lower symmetry lay 0.05 eV per atom below the cubic one that was compared."]}, "notes": ["PBE0 began from r²SCAN's result, and ran on a coarser k-mesh. Its energy is corrected to the usual mesh by the change that r²SCAN shows between the two, which in a metal leaves it uncertain by 5 to 20 meV per atom.", "Elemental Ni's magnetic order and energy are in doubt, since its d orbitals have several states. In our tests in HSE06, a ferromagnet of lower symmetry lay 0.05 eV per atom below the cubic one that was compared."], "structure": {"cell": {"a": 2.874, "b": 7.334, "c": 2.97}, "sites": [["Ni", "4c", 0, 0.1463, 0.25], ["B", "4c", 0, 0.433, 0.25]], "relaxed_in": "PBE0", "starting_structure": "a measured one from the Crystallography Open Database", "before_relaxation": {"space_group": "Cmcm", "cell": {"a": 2.925, "b": 7.396, "c": 2.966}, "sites": [["Ni", "4c", 0, 0.146, 0.25], ["B", "4c", 0, 0.44, 0.25]]}}, "values": {"volume_Å3_per_atom": 7.83, "density_g_per_cm3": 7.37, "formation_energy_eV_per_atom": -0.233, "band_gap_eV": 0.0, "magnetic_order": "none"}, "measured": ["Measured at an unlisted temperature: a = 2.925 Å, b = 7.396 Å and c = 2.966 Å (Wyckoff, Crystal Structures, volume 1, 1963; COD 9008947). The relaxed volume is 2.4% smaller. In the measured cell, the relaxed fractional coordinates put every atom within 0.06 Å of its measured place."], "notes_on_the_results": {"notes": ["Relaxed NiB: space group Cmcm, 4 atoms in the primitive cell, 7.83 Å³ per atom, 7.37 g/cm³", "Neighbours: Ni has 7 B (1 at 2.10, 2 at 2.12 and 4 at 2.15 Å) and 6 Ni (4 at 2.57 and 2 at 2.61 Å). B has 2 B at 1.78 Å (113° apart) and 7 Ni (1 at 2.10, 2 at 2.12 and 4 at 2.15 Å).", "Formation energy: −0.233 eV per atom, from fcc Ni (space group Fm-3m, antiferromagnetic in the lowest state that our search found in PBE0, unlike the real metal) and α-rhombohedral B (space group R-3m).", "Magnetism: no moments. No lower state with moments came from a search in r²SCAN, or from a start with high spins in PBE0.", "r²SCAN had relaxed the crystal to 7.90 Å³ per atom.", "Band gap (PBE0): none, so it is a metal."]}, "run_times": {"this_calculation": ["r²SCAN single point, 6 runs (4 atoms): from 4 s (960 k-points, light settings) to 14 s (6,600 k-points) on 4 vCPUs, summing to 56 s.", "r²SCAN relaxation, 2 runs (4 atoms): 8 s (1,200 k-points, 6 steps) and 82 s (6,600 k-points, 9 steps) on 4 vCPUs.", "PBE0 single point, 3 runs (4 atoms, 972 k-points): from 44 s to 2.4 min (spin-polarised) on 16 vCPUs, summing to 4.4 min.", "PBE0 relaxation (4 atoms, 972 k-points, 6 steps): 5.5 min on 16 vCPUs (Intel Xeon).", "Together these used 2.8 vCPU-hours."]}}